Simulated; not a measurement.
{"formula": "Mn2RhPd", "space_group": "Cmmm", "property": "electric field gradients and quadrupole couplings", "method": {"name": "r²SCAN", "program": "our DFT code", "known_error": "In our tests on 74 crystals, none a known magnet or with a U, 83 quadrupole couplings lay typically 10% from the measured ones, but small ones can be far off, and in four salts with nearly degenerate d orbitals Fe's Mössbauer splittings were mostly 1.6 to 3 times too large."}, "notes": ["The gradients are for atoms at rest. Vzz is the tensor's principal value of largest size. A coupling is the size of eQVzz/h, for the isotope's tabulated quadrupole moment Q (Stone, IAEA, INDC(NDS)-0833, 2021).", "The gradient at Pd is what is left of large parts that cancel. In our repeats of gradients over 0.3 × 10²¹ V/m² that passed our other checks, our DFT code's and VASP's sizes differed by over a quarter at 3 of 36 sites of Pd and 12 of 55 of Pt.", "The gradients are those of the magnetic state, whose order, uneven filling of the orbitals or slight distortion can give a site a gradient or an asymmetry that the structure's symmetry forbids. Where it makes a site's atoms differ, the largest is given. An NQR line leaves out the hyperfine field of that order, which would split it.", "The remaining notes are on the crystal's structure and ground state.", "r²SCAN can give a metal moments that are too large, or that the real one lacks, and can choose the wrong order.", "r²SCAN's large moments on Mn made several metals' volumes over 5% too large in our tests."], "caution": "Some of these results are doubtful; see the notes after them.", "values": {"sites": {"Mn": {"Vzz_1e21_V_per_m2": -1.66, "asymmetry": 0.0, "Vzz_axis": "at 36° to its shortest bond (to Rh)", "isotope": "55Mn", "quadrupole_coupling_size_MHz": 13.2, "highest_NQR_line_MHz": 3.97}, "Rh": {"Vzz_1e21_V_per_m2": 2.06, "asymmetry": 0.46}, "Pd": {"Vzz_1e21_V_per_m2": 2.62, "asymmetry": 0.88, "isotope": "105Pd", "quadrupole_coupling_size_MHz": 41.8, "highest_NQR_line_MHz": 11.3}}}, "structure": {"cell": {"a": 5.665, "b": 7.169, "c": 2.816}, "sites": [["Mn", "4e", 0.25, 0.25, 0], ["Rh", "2c", 0.5, 0, 0.5], ["Pd", "2d", 0, 0, 0.5]], "relaxed_in": "r²SCAN", "starting_structure": "a calculated one from the Alexandria database"}, "ground_state": {"method": "r²SCAN", "program": "our DFT code", "energy_above_hull_meV_per_atom": 15, "magnetic_order": "antiferromagnetic"}, "notes_on_the_results": {"notes": ["Among the atoms of Mn, Vzz lies along 2 different directions.", "By Löwdin's projections, Mn's d orbitals hold 5.47 electrons, and dxy + dx²−y² − (dxz + dyz)/2 − dz² is −0.02, with z along the axis of Vzz. These counts move charge from anions to cations, so they compare only between sites with like neighbours, and to about 0.03 electron. A positive imbalance makes Vzz more positive, but uneven p orbitals, which aren't counted, often outweigh it.", "At Rh and Pd, a coarser mesh of k-points may change the gradient by up to a quarter, or by 0.04 × 10²¹ V/m² where it is small.", "Where the asymmetry is near 1, Vzz's sign and axis say little.", "The remaining notes are on the crystal's structure and ground state.", "The crystal's relaxation began in space group P4/mmm with 4 atoms in the primitive cell, and didn't keep that symmetry."]}, "run_times": {"this_property": ["Our DFT code, r²SCAN single point with electric field gradients, 2 runs (8 atoms, spin-polarised): 21 s (1,536 k-points) and 51 s (15×15×15 k-mesh) on 16 vCPUs.", "Our DFT code, r²SCAN single point (8 atoms, 9×9×9 k-mesh, spin-polarised): 46 s on 16 vCPUs (Intel Xeon).", "Together these used 31 vCPU-minutes."]}}